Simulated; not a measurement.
{"material": "Cu(111) on NaTaO₃(010) (orthorhombic perovskite structure)", "family": "metal films on oxides and halides", "design": {"metal": "Cu(111)", "substrate": "NaTaO3(010)"}, "interface": "Cu(111) on NaTaO₃(010) (orthorhombic perovskite structure)", "metal_structure": "fcc", "model": "A clean film on a clean face, at 0 K. It is strained to a common cell with at least six of its atoms to a layer, and never to a smaller one or a multiple of that, even where the two lattices match, so it usually meets the face at many different sites. The work of adhesion is the work to part them, or twice the metal's surface energy if that is less. The contact angle follows from it by the Young–Dupré equation.", "method": "r²SCAN+rVV10 with PAW at 450 eV, in the DFT code. The learned potential PET-MAD searched for the face's reconstruction and the film's placing, and DFT relaxed the lowest that it found, with the ceramic's lower half held and the film's outer layers rigid. There is no dipole correction. The ceramic's surface energy is that of the lowest reconstruction that PET-MAD found in short searches of the face's smallest cell and of larger ones, by r²SCAN+rVV10, with its own PAW datasets and a smooth cutoff centred on 540 eV. It was relaxed on the slab's top, and the underside's share was taken off, so that the value is for a slab with it on both faces. A longer search might lower it. The metal's surface energy is for the film's own strain, by r²SCAN+rVV10, with its own PAW datasets and a smooth cutoff centred on 450 eV. The crystal was strained in the plane as the film is, and its planes' spacing was relaxed. A slab of eight such planes, with one cell in the plane and so no room to reconstruct, was relaxed along its normal, and counted from that crystal. Left free, its planes had moved sideways by under 0.5 Å. With no strain that method gives 1.87 J/m², against 1.85 at 450 eV in the DFT code. Each material's crystal, the ceramic's surface energy and an insulator's band edges were calculated once beforehand, and aren't among this design's timed runs. The crystals and edges are from the DFT code.", "check_against_measurements": {"summary": "The work of adhesion was compared with published wetting, mostly read at second hand (Harding 1970, Ogino 1973, Li 1992, Gladkikh 2015, and others). Nearly all is of liquid drops, whose works were divided by 0.78, the median ratio of the liquids' measured tensions to the calculated surface energies. On 46 pairs, changes were 0.73 J/m² off, against 0.84 for predicting none, but changes of substrate alone were no better than predicting none, and Fe, Co and Ni on silica came out about 1 J/m² too low. So the least change is supported only for a change of metal. A single contact angle, fitted to all pairs, does better, at 0.60. Pairs that reacted in the laboratory were left out, though some are allowed here, such as Ti on MgO. The angle was not scored, and the height and the barrier are unchecked. Three pairs that were found later, on Y₂O₃ and BaTiO₃, were missed by 0.4 to 0.6 J/m², and leave those figures nearly as they are. Only 16 of the listed crystals were compared, so the rest are unchecked, as are films of Sb, Bi and compounds.", "properties": {"work of adhesion": {"bar": "missed, with an error in a change of 0.73 J/m² where at most 0.45 was allowed, and 73% of signs right where 80% were needed", "least_change_taken_as_resolved": "0.8 J/m²"}}, "failed": {"a work of adhesion's change between two substrates": "an error in a change of 0.68 J/m², against a bar of 0.45 and 0.60 for predicting no change"}}, "warnings": ["This face is polar, so half of its outermost plane was moved to the slab's other side. A real one may be compensated otherwise.", "There is no Hubbard U, and no spin unless the metal is a magnet, so electrons that pass to the oxide's cations are poorly described."], "caution": "Some of these results are doubtful; see the notes after them.", "work_of_adhesion_J_per_m2": null, "work_to_part_J_per_m2": null, "work_to_part_before_sides_relax_J_per_m2": null, "work_to_part_by_PET_MAD_J_per_m2": null, "given_back_as_sides_relax_J_per_m2": null, "contact_angle_degrees": null, "metal_surface_energy_J_per_m2": 1.84, "ceramic_surface_energy_mean_of_both_faces_J_per_m2": 1.21, "first_layer_above_highest_ceramic_atom_angstrom": 2.12, "first_layer_to_nearest_ceramic_atom": {"Cu–Ta": {"least_angstrom": 3.53, "mean_angstrom": 4.25, "film_atoms": 15, "film_atoms_near_the_least": 3, "near_means_within_angstrom": 0.35}, "Cu–O": {"least_angstrom": 2.03, "mean_angstrom": 2.95, "film_atoms": 15, "film_atoms_near_the_least": 3, "near_means_within_angstrom": 0.35}, "Cu–Na": {"least_angstrom": 2.56, "mean_angstrom": 3.16, "film_atoms": 15, "film_atoms_near_the_least": 3, "near_means_within_angstrom": 0.35}}, "in_the_top_angstrom_of_a_cell_of_the_bare_face": "1 Na and 2 O, for the reconstruction under the film", "area_angstrom2": 89.7, "film_principal_strains": [0.0652, 0.0229], "angle_as_laid_between_film_shortest_in_plane_bond_and_face_shortest_repeat_degrees": 16.1, "k_mesh": [4, 2, 1], "electron_barrier_with_HSE06_edges_eV": null, "ceramic_HSE06_gap_on_its_mesh_eV": 4.28, "barrier_range_over_the_middle_atoms_eV": null, "barrier_definition": "The bulk's HSE06 conduction edge, lined up on the electrostatic potential at the slab's middle atoms, less the slab's r²SCAN+rVV10 Fermi level. The range is the span of those atoms' line-ups. That span is between single sites of a thin, relaxed slab, and isn't the mean's error. In 173 test designs the innermost atoms alone moved the mean by at most about 0.25 eV.", "bulk_HSE06_and_r2SCAN_edges_seconds_on_16_CPUs": 293, "crystals": ["NaTaO₃ is indexed in Pnma, with a = 5.504 Å, b = 7.742 Å, c = 5.435 Å, as DFT relaxed it. It started from the Crystallography Open Database's entry 2310716, which PET-MAD relaxed first."], "structure_relaxed_by_PET_MAD": {"cell_angstrom": [[5.435, 5.504, 0.0], [-10.87, 5.504, 0.0], [0.0, 0.0, 34.683]], "elements": ["Ta", "Ta", "Ta", "O", "O", "O", "O", "O", "O", "Na", "Na", "Na", "Na", "Na", "Na", "O", "O", "O", "O", "O", "O", "O", "O", "O", "O", "O", "O", "Ta", "Ta", "Ta", "Ta", "Ta", "Ta", "O", "O", "O", "O", "O", "O", "Na", "Na", "Na", "Na", "Na", "Na", "O", "O", "O", "O", "O", "O", "O", "O", "O", "O", "O", "O", "Ta", "Ta", "Ta", "Ta", "Ta", "Ta", "O", "O", "O", "O", "O", "O", "Na", "Na", "Na", "Na", "Na", "Na", "O", "O", "O", "O", "O", "O", "O", "O", "O", "O", "O", "O", "Ta", "Ta", "Ta", "Ta", "Ta", "Ta", "O", "O", "O", "O", "O", "O", "Na", "Na", "Na", "Na", "Na", "Na", "O", "O", "O", "O", "O", "O", "O", "O", "O", "O", "O", "O", "Ta", "Ta", "Ta", "Cu", "Cu", "Cu", "Cu", "Cu", "Cu", "Cu", "Cu", "Cu", "Cu", "Cu", "Cu", "Cu", "Cu", "Cu", "Cu", "Cu", "Cu", "Cu", "Cu", "Cu", "Cu", "Cu", "Cu", "Cu", "Cu", "Cu", "Cu", "Cu", "Cu", "Cu", "Cu", "Cu", "Cu", "Cu", "Cu", "Cu", "Cu", "Cu", "Cu", "Cu", "Cu", "Cu", "Cu", "Cu", "Cu", "Cu", "Cu", "Cu", "Cu", "Cu", "Cu", "Cu", "Cu", "Cu", "Cu", "Cu", "Cu", "Cu", "Cu"], "positions_angstrom": [[-4.192, 4.029, 6.962], [-4.192, 9.533, 6.962], [1.242, 4.029, 6.962], [-3.243, 5.152, 5.887], [-8.678, 5.152, 5.887], [2.192, 5.152, 5.887], [-5.14, 8.375, 5.948], [0.294, 2.871, 5.948], [-5.14, 2.871, 5.948], [-7.053, 6.709, 6.636], [-1.618, 1.205, 6.636], [-1.618, 6.709, 6.636], [-6.918, 9.484, 5.5], [-1.484, 3.98, 5.5], [-6.918, 3.98, 5.5], [-0.201, 5.275, 7.498], [-5.636, 5.275, 7.498], [-5.636, 10.779, 7.498], [-2.585, 8.474, 7.484], [2.85, 2.97, 7.484], [-2.585, 2.97, 7.484], [-4.291, 9.388, 9.1], [1.143, 3.884, 9.1], [-4.291, 3.884, 9.1], [-3.81, 6.637, 9.268], [-9.244, 6.637, 9.268], [1.625, 6.637, 9.268], [-5.376, 5.589, 9.435], [0.058, 0.085, 9.435], [0.058, 5.589, 9.435], [-2.64, 8.314, 9.454], [-8.075, 8.314, 9.454], [-2.64, 2.81, 9.454], [-1.131, 7.083, 9.598], [-6.566, 7.083, 9.598], [-1.131, 1.579, 9.598], [-6.96, 4.309, 9.819], [3.91, 4.309, 9.819], [-1.525, 4.309, 9.819], [-2.691, 5.666, 11.366], [-8.126, 5.666, 11.366], [2.743, 5.666, 11.366], [-5.452, 2.945, 11.358], [-5.452, 8.448, 11.358], [-0.018, 2.945, 11.358], [-10.468, 5.394, 11.372], [0.402, 5.394, 11.372], [-5.033, 5.394, 11.372], [-3.115, 8.188, 11.369], [2.32, 2.685, 11.369], [-3.115, 2.685, 11.369], [-7.011, 4.342, 13.015], [3.858, 4.342, 13.015], [-1.576, 4.342, 13.015], [-1.141, 7.094, 13.015], [-6.576, 7.094, 13.015], [-1.141, 1.59, 13.015], [-2.717, 8.256, 13.304], [2.717, 2.752, 13.304], [-2.717, 2.752, 13.304], [-5.435, 5.504, 13.304], [0.0, 0.0, 13.304], [-0.0, 5.504, 13.304], [-3.862, 6.68, 13.633], [-9.302, 6.679, 13.632], [1.564, 6.677, 13.644], [-4.279, 9.428, 13.614], [1.147, 3.93, 13.627], [-4.285, 3.926, 13.616], [-8.165, 5.332, 15.259], [2.713, 5.311, 15.24], [-2.769, 5.312, 15.249], [-5.409, 8.121, 15.237], [0.022, 2.559, 15.229], [0.047, 8.108, 15.244], [-0.469, 5.6, 15.258], [-5.804, 5.6, 15.274], [5.031, 5.57, 15.265], [-2.287, 8.358, 15.284], [-7.753, 8.349, 15.265], [-2.324, 2.852, 15.273], [-4.243, 9.447, 16.798], [1.171, 3.94, 16.779], [-4.261, 3.95, 16.867], [-3.819, 6.7, 17.104], [-9.296, 6.667, 17.052], [1.553, 6.669, 16.983], [-5.339, 5.491, 17.163], [-5.37, 10.935, 17.176], [0.056, 5.426, 17.107], [-2.637, 8.222, 17.202], [-8.116, 8.167, 17.179], [-2.674, 2.639, 17.185], [-1.077, 7.155, 17.495], [-6.544, 7.135, 17.411], [-1.115, 1.591, 17.415], [-7.033, 4.46, 17.535], [3.867, 4.337, 17.548], [-1.591, 4.343, 17.531], [-4.178, 4.106, 20.795], [-4.163, 9.665, 20.883], [1.388, 4.511, 20.736], [0.167, 7.34, 19.6], [-4.023, 6.908, 20.081], [1.027, 1.552, 20.18], [-5.264, 10.683, 19.144], [0.14, 5.232, 19.09], [-5.31, 5.292, 19.168], [-2.928, 8.648, 19.145], [2.474, 3.015, 19.146], [-2.932, 2.933, 19.167], [-7.986, 5.702, 20.643], [3.509, 5.022, 21.021], [-2.377, 5.433, 20.505], [-6.296, 3.374, 20.925], [-5.799, 8.204, 20.549], [-0.479, 3.207, 20.891], [-7.03, 4.51, 19.662], [4.119, 3.964, 19.662], [-1.448, 4.168, 19.635], [-2.101, 1.861, 23.178], [-0.261, 3.593, 22.979], [-2.767, 4.46, 23.216], [-5.259, 5.254, 23.225], [-7.853, 5.921, 22.933], [0.51, 1.059, 23.231], [1.513, 5.564, 23.268], [-0.936, 6.246, 23.171], [-3.448, 7.033, 23.202], [-5.971, 7.772, 22.97], [2.278, 2.924, 23.21], [-4.528, 2.561, 23.222], [-7.006, 3.317, 22.966], [-4.147, 9.548, 23.387], [4.03, 4.842, 23.001], [-1.018, 0.736, 25.114], [0.776, 2.632, 25.123], [-1.705, 3.324, 25.122], [-4.274, 4.092, 25.158], [-6.833, 4.812, 25.053], [-9.282, 5.592, 25.175], [2.637, 4.429, 25.135], [0.051, 5.113, 25.125], [-2.438, 5.911, 25.162], [-4.999, 6.727, 25.126], [-7.468, 7.333, 25.059], [-3.53, 1.507, 25.189], [-0.645, 7.765, 25.117], [-3.075, 8.455, 25.17], [-5.789, 9.234, 25.096], [0.048, -0.31, 27.127], [1.86, 1.525, 27.127], [-0.677, 2.259, 27.127], [-3.213, 2.992, 27.127], [-5.749, 3.726, 27.127], [-8.285, 4.46, 27.127], [3.671, 3.359, 27.127], [1.135, 4.093, 27.127], [-1.401, 4.827, 27.127], [-3.938, 5.561, 27.127], [-6.474, 6.295, 27.127], [2.947, 5.928, 27.127], [0.41, 6.662, 27.127], [-2.126, 7.396, 27.127], [-4.662, 8.129, 27.127], [-2.126, 1.892, 29.183], [-0.314, 3.726, 29.183], [-2.85, 4.46, 29.183], [-5.387, 5.194, 29.183], [-7.923, 5.928, 29.183], [0.41, 1.158, 29.183], [1.497, 5.561, 29.183], [-1.039, 6.295, 29.183], [-3.575, 7.029, 29.183], [-6.111, 7.762, 29.183], [2.222, 2.992, 29.183], [-4.662, 2.626, 29.183], [-7.198, 3.359, 29.183], [-4.3, 9.597, 29.183], [4.034, 4.827, 29.183]]}, "structure_relaxed_by_DFT": {"cell_angstrom": [[5.435, 5.504, 0.0], [-10.87, 5.504, 0.0], [0.0, 0.0, 34.683]], "elements": ["Ta", "Ta", "Ta", "O", "O", "O", "O", "O", "O", "Na", "Na", "Na", "Na", "Na", "Na", "O", "O", "O", "O", "O", "O", "O", "O", "O", "O", "O", "O", "Ta", "Ta", "Ta", "Ta", "Ta", "Ta", "O", "O", "O", "O", "O", "O", "Na", "Na", "Na", "Na", "Na", "Na", "O", "O", "O", "O", "O", "O", "O", "O", "O", "O", "O", "O", "Ta", "Ta", "Ta", "Ta", "Ta", "Ta", "O", "O", "O", "O", "O", "O", "Na", "Na", "Na", "Na", "Na", "Na", "O", "O", "O", "O", "O", "O", "O", "O", "O", "O", "O", "O", "Ta", "Ta", "Ta", "Ta", "Ta", "Ta", "O", "O", "O", "O", "O", "O", "Na", "Na", "Na", "Na", "Na", "Na", "O", "O", "O", "O", "O", "O", "O", "O", "O", "O", "O", "O", "Ta", "Ta", "Ta", "Cu", "Cu", "Cu", "Cu", "Cu", "Cu", "Cu", "Cu", "Cu", "Cu", "Cu", "Cu", "Cu", "Cu", "Cu", "Cu", "Cu", "Cu", "Cu", "Cu", "Cu", "Cu", "Cu", "Cu", "Cu", "Cu", "Cu", "Cu", "Cu", "Cu", "Cu", "Cu", "Cu", "Cu", "Cu", "Cu", "Cu", "Cu", "Cu", "Cu", "Cu", "Cu", "Cu", "Cu", "Cu", "Cu", "Cu", "Cu", "Cu", "Cu", "Cu", "Cu", "Cu", "Cu", "Cu", "Cu", "Cu", "Cu", "Cu", "Cu"], "positions_angstrom": [[-4.192, 4.029, 6.962], [-4.192, 9.533, 6.962], [1.242, 4.029, 6.962], [-3.243, 5.152, 5.887], [-8.678, 5.152, 5.887], [2.192, 5.152, 5.887], [-5.14, 8.375, 5.948], [0.294, 2.871, 5.948], [-5.14, 2.871, 5.948], [-7.053, 6.709, 6.636], [-1.618, 1.205, 6.636], [-1.618, 6.709, 6.636], [-6.918, 9.484, 5.5], [-1.484, 3.98, 5.5], [-6.918, 3.98, 5.5], [-0.201, 5.275, 7.498], [-5.636, 5.275, 7.498], [-5.636, 10.779, 7.498], [-2.585, 8.474, 7.484], [2.85, 2.97, 7.484], [-2.585, 2.97, 7.484], [-4.291, 9.388, 9.1], [1.143, 3.884, 9.1], [-4.291, 3.884, 9.1], [-3.81, 6.637, 9.268], [-9.244, 6.637, 9.268], [1.625, 6.637, 9.268], [-5.376, 5.589, 9.435], [0.058, 0.085, 9.435], [0.058, 5.589, 9.435], [-2.64, 8.314, 9.454], [-8.075, 8.314, 9.454], [-2.64, 2.81, 9.454], [-1.131, 7.083, 9.598], [-6.566, 7.083, 9.598], [-1.131, 1.579, 9.598], [-6.96, 4.309, 9.819], [3.91, 4.309, 9.819], [-1.525, 4.309, 9.819], [-2.691, 5.666, 11.366], [-8.126, 5.666, 11.366], [2.743, 5.666, 11.366], [-5.452, 2.945, 11.358], [-5.452, 8.448, 11.358], [-0.018, 2.945, 11.358], [-10.468, 5.394, 11.372], [0.402, 5.394, 11.372], [-5.033, 5.394, 11.372], [-3.115, 8.188, 11.369], [2.32, 2.685, 11.369], [-3.115, 2.685, 11.369], [-7.011, 4.342, 13.015], [3.858, 4.342, 13.015], [-1.576, 4.342, 13.015], [-1.141, 7.094, 13.015], [-6.576, 7.094, 13.015], [-1.141, 1.59, 13.015], [-2.717, 8.256, 13.304], [2.717, 2.752, 13.304], [-2.717, 2.752, 13.304], [-5.435, 5.504, 13.304], [0.0, 0.0, 13.304], [0.0, 5.504, 13.304], [-3.855, 6.665, 13.624], [-9.293, 6.667, 13.62], [1.571, 6.667, 13.63], [-4.291, 9.411, 13.574], [1.139, 3.915, 13.59], [-4.298, 3.912, 13.588], [-8.173, 5.33, 15.264], [2.714, 5.298, 15.239], [-2.745, 5.308, 15.246], [-5.419, 8.156, 15.256], [0.025, 2.595, 15.245], [0.025, 8.106, 15.233], [-0.438, 5.557, 15.241], [-5.816, 5.572, 15.249], [5.055, 5.519, 15.242], [-2.319, 8.388, 15.255], [-7.768, 8.377, 15.248], [-2.313, 2.879, 15.231], [-4.232, 9.446, 16.859], [1.175, 3.958, 16.822], [-4.237, 3.948, 16.827], [-3.83, 6.698, 17.042], [-9.289, 6.674, 16.984], [1.58, 6.657, 16.891], [-5.342, 5.49, 17.145], [-5.377, 10.97, 17.184], [0.055, 5.474, 17.135], [-2.653, 8.222, 17.188], [-8.129, 8.177, 17.181], [-2.691, 2.639, 17.154], [-1.085, 7.149, 17.334], [-6.548, 7.12, 17.359], [-1.092, 1.604, 17.298], [-7.032, 4.44, 17.501], [3.882, 4.34, 17.515], [-1.56, 4.322, 17.506], [-4.175, 3.721, 20.717], [-4.144, 9.695, 20.876], [1.358, 4.724, 20.748], [-1.054, 7.036, 20.392], [-4.116, 6.814, 20.18], [1.053, 1.617, 20.235], [-5.322, 10.8, 19.141], [0.027, 5.392, 19.119], [-5.267, 5.252, 19.121], [-2.757, 8.473, 19.185], [2.468, 3.042, 19.117], [-2.825, 2.818, 19.114], [-8.069, 5.746, 20.329], [3.505, 4.945, 21.109], [-2.477, 5.286, 20.502], [-6.366, 3.609, 21.122], [-5.74, 8.248, 20.36], [-0.419, 3.255, 20.871], [-7.001, 4.515, 19.626], [4.102, 4.017, 19.648], [-1.439, 4.12, 19.606], [-2.217, 1.852, 23.247], [-0.346, 3.598, 23.067], [-2.898, 4.433, 23.272], [-5.374, 5.195, 23.264], [-7.985, 5.903, 23.2], [0.399, 1.042, 23.297], [1.394, 5.549, 23.348], [-1.061, 6.216, 23.299], [-3.573, 7.001, 23.276], [-6.106, 7.698, 23.192], [2.181, 2.896, 23.292], [-4.655, 2.524, 23.307], [-7.179, 3.31, 23.099], [-4.298, 9.522, 23.423], [3.94, 4.797, 23.083], [-1.135, 0.731, 25.183], [0.661, 2.606, 25.196], [-1.821, 3.316, 25.185], [-4.386, 4.064, 25.224], [-6.912, 4.79, 25.17], [-9.419, 5.549, 25.255], [2.519, 4.419, 25.204], [-0.052, 5.095, 25.218], [-2.56, 5.885, 25.237], [-5.098, 6.662, 25.216], [-7.604, 7.348, 25.204], [-3.639, 1.486, 25.266], [-0.762, 7.748, 25.21], [-3.207, 8.446, 25.234], [-5.892, 9.226, 25.19], [-0.072, -0.328, 27.197], [1.74, 1.506, 27.197], [-0.796, 2.24, 27.197], [-3.333, 2.974, 27.197], [-5.869, 3.708, 27.197], [-8.405, 4.441, 27.197], [3.551, 3.341, 27.197], [1.015, 4.074, 27.197], [-1.521, 4.808, 27.197], [-4.057, 5.542, 27.197], [-6.594, 6.276, 27.197], [2.827, 5.909, 27.197], [0.29, 6.643, 27.197], [-2.246, 7.377, 27.197], [-4.782, 8.111, 27.197], [-2.246, 1.873, 29.253], [-0.434, 3.708, 29.253], [-2.97, 4.441, 29.253], [-5.507, 5.175, 29.253], [-8.043, 5.909, 29.253], [0.291, 1.139, 29.253], [1.378, 5.542, 29.253], [-1.159, 6.276, 29.253], [-3.695, 7.01, 29.253], [-6.231, 7.744, 29.253], [2.102, 2.974, 29.253], [-4.782, 2.607, 29.253], [-7.318, 3.341, 29.253], [-4.42, 9.578, 29.253], [3.914, 4.808, 29.253]]}, "notes_on_the_results": {"warnings": ["The film wasn't laid on the reconstruction whose surface energy is given, but on a costlier one. On the lower one its height, its structure and any barrier could differ a good deal.", "To fit the cell, the film's area is enlarged by over 5%. The metal's surface energy is that strained film's. The comparison with measurements used unstrained ones, so it doesn't test this one."], "why_null": "Values of work_of_adhesion_J_per_m2, work_to_part_J_per_m2, work_to_part_before_sides_relax_J_per_m2, work_to_part_by_PET_MAD_J_per_m2, given_back_as_sides_relax_J_per_m2, contact_angle_degrees, electron_barrier_with_HSE06_edges_eV and barrier_range_over_the_middle_atoms_eV that aren't known to be sound are left out."}, "run_times": ["search of a film's placings with PET-MAD (180 atoms): 200 s on 16 vCPUs (AMD EPYC).", "r²SCAN+rVV10 relaxation of a slab, 5 runs (60 to 180 atoms): 39 to 2,995 s each on 16 vCPUs (AMD EPYC).", "r²SCAN+rVV10 levels of a slab (180 atoms): 215 s on 16 vCPUs (AMD EPYC).", "r²SCAN+rVV10 relaxation of a metal's crystal and slab, 4 runs (8 atoms): 21 to 47 s each on 16 vCPUs (AMD EPYC, Intel Xeon)."]}